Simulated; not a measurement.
{"material": "amorphous Sc₀.₈Ti₀.₂O₁.₆ on monolayer MoTe₂", "family": "amorphous insulators on monolayer channels", "design": {"channel": "MoTe2", "host": "Sc", "guest": "Ti", "share": 0.2, "nitrogen": 0}, "what": "one cell of amorphous Sc₀.₈Ti₀.₂O₁.₆", "formula": "Sc32Ti8O64", "method": "Quenched from the melt with the learned potential PET-MAD, which also gave the vibrations, and relaxed with its cell in r²SCAN (our DFT code). The gap with vibrations is from one snapshot, so its difference from the gap at rest is noisy. A gap is at Γ. It passes over one filled level for every 20 anions, and up to as many empty ones that are spread over fewer than ten atoms. The optical permittivity is from r²SCAN in VASP.", "check_against_measurements": {"summary": "This method failed its check, against 20 barriers for holes by photoemission on MoS₂ and WS₂ of one or more layers. A change of insulator was 1.31 eV off (root mean square), where 0.5 was allowed and predicting no change gives 1.28. The values were 1.0 eV off, and the worst, one each of TiO₂ and ZnO, 2.5 eV. Three changes of channel on silica were 0.95 eV off, against 0.57. Six conduction edges by internal photoemission were from 0.4 eV too low to 1.4 eV too high. These figures are from before hydrogen was tethered to the anions in the melt. The channel's gap, which the barrier for electrons subtracts, is unchecked, as are the density, the permittivity and the bonds.", "properties": {}}, "caveats": ["By our own rule, a cell is partly crystallised if its cations' strongest Bragg peak is over half a perfect crystal's. Glassy ones have 0.15 to 0.4 of it, and some lie between.", "The hybrid's gaps of these glasses can miss those of real films by about 2 eV either way. Silica's is 9.9 eV against a measured 8.9 (Afanas'ev and Stesmans, 2000)."], "quench_ps": 13.8, "partly_crystallised": false, "density_g_cm3": 3.663, "optical_permittivity_zz": 4.325, "gap_ev": {"r2scan": 4.123, "hse06": 5.374, "dielectric_dependent_pbe0": 5.957, "dielectric_dependent_pbe0_with_vibrations": 5.556}, "cations": {"Sc": {"anions_around": 5.844, "median_bond_angstrom": 2.111}, "Ti": {"anions_around": 5.0, "median_bond_angstrom": 1.885}}, "largest_force_left_ev_angstrom": 0.033, "structure_from_learned_potential": {"lattice_angstrom": [[10.858, 0.0, 0.0], [0.0, 10.858, 0.0], [0.0, 0.0, 10.858]], "sites_fractional": [["O", 0.112, 0.5915, 0.0807], ["O", 0.3971, 0.8256, 0.6777], ["Sc", 0.683, 0.4735, 0.1881], ["O", 0.6449, 0.5176, 0.0144], ["Sc", 0.5683, 0.1552, 0.6511], ["Ti", 0.4091, 0.1471, 0.9043], ["O", 0.1096, 0.8075, 0.8996], ["O", 0.3738, 0.1862, 0.7441], ["Ti", 0.7663, 0.7498, 0.3471], ["O", 0.6395, 0.0893, 0.1789], ["O", 0.2896, 0.1878, 0.0275], ["Ti", 0.3083, 0.9536, 0.583], ["Sc", 0.0017, 0.9901, 0.31], ["O", 0.046, 0.3206, 0.0651], ["O", 0.3187, 0.4722, 0.0098], ["Sc", 0.1295, 0.4456, 0.9658], ["Sc", 0.2078, 0.4981, 0.3742], ["O", 0.9106, 0.1132, 0.1896], ["Sc", 0.3452, 0.6602, 0.5755], ["O", 0.5746, 0.1005, 0.8526], ["Sc", 0.8235, 0.6986, 0.7513], ["Ti", 0.2449, 0.2774, 0.6607], ["Sc", 0.0818, 0.5431, 0.6931], ["Sc", 0.9366, 0.1824, 0.012], ["O", 0.874, 0.8839, 0.79], ["Sc", 0.0479, 0.7538, 0.4818], ["O", 0.6803, 0.1259, 0.4342], ["O", 0.4813, 0.6917, 0.1557], ["Ti", 0.8805, 0.2758, 0.701], ["O", 0.9487, 0.8812, 0.0701], ["O", 0.9774, 0.9267, 0.5044], ["Ti", 0.6249, 0.4496, 0.6552], ["O", 0.3663, 0.9798, 0.9412], ["Sc", 0.2118, 0.0232, 0.0581], ["O", 0.963, 0.6709, 0.6361], ["O", 0.4089, 0.1923, 0.3225], ["Sc", 0.7953, 0.9924, 0.5171], ["Sc", 0.6591, 0.1821, 0.0141], ["O", 0.4326, 0.9261, 0.2551], ["O", 0.8864, 0.1228, 0.6328], ["O", 0.0665, 0.0641, 0.9463], ["Sc", 0.3785, 0.3324, 0.1294], ["Sc", 0.7004, 0.9505, 0.8394], ["O", 0.9455, 0.4089, 0.6158], ["Sc", 0.2932, 0.6461, 0.0941], ["O", 0.0297, 0.4645, 0.3569], ["O", 0.2403, 0.8383, 0.4824], ["Sc", 0.7764, 0.9395, 0.1302], ["O", 0.8715, 0.2912, 0.8696], ["O", 0.513, 0.3191, 0.5777], ["O", 0.5096, 0.4211, 0.2445], ["O", 0.7832, 0.7566, 0.1769], ["Sc", 0.2518, 0.8487, 0.2882], ["Sc", 0.9454, 0.6905, 0.0908], ["O", 0.6712, 0.9956, 0.6604], ["O", 0.7096, 0.2882, 0.6861], ["O", 0.6473, 0.7749, 0.7735], ["O", 0.1699, 0.6039, 0.5254], ["O", 0.8679, 0.5211, 0.1247], ["Sc", 0.0629, 0.0727, 0.5886], ["O", 0.6983, 0.5102, 0.5298], ["O", 0.4126, 0.7049, 0.9283], ["O", 0.4734, 0.0098, 0.5339], ["Sc", 0.8201, 0.475, 0.9349], ["Sc", 0.2814, 0.8215, 0.8292], ["O", 0.9999, 0.512, 0.8569], ["O", 0.7282, 0.525, 0.777], ["O", 0.1826, 0.034, 0.2428], ["O", 0.2879, 0.6527, 0.2808], ["O", 0.7973, 0.0546, 0.968], ["Sc", 0.8729, 0.4858, 0.4635], ["O", 0.3972, 0.5283, 0.4397], ["Sc", 0.4574, 0.8641, 0.0858], ["Sc", 0.7683, 0.1893, 0.2807], ["O", 0.4996, 0.2681, 0.9958], ["Sc", 0.6237, 0.6869, 0.9508], ["O", 0.2653, 0.8348, 0.0992], ["Sc", 0.3696, 0.5405, 0.833], ["O", 0.234, 0.4112, 0.7697], ["O", 0.2435, 0.3545, 0.2567], ["O", 0.8277, 0.6768, 0.9373], ["Sc", 0.9586, 0.3913, 0.2111], ["O", 0.0706, 0.8138, 0.3022], ["O", 0.0946, 0.2264, 0.6968], ["Sc", 0.5215, 0.0551, 0.3467], ["O", 0.1935, 0.9543, 0.7062], ["O", 0.0373, 0.1465, 0.4113], ["O", 0.8089, 0.9369, 0.3216], ["O", 0.6303, 0.8708, 0.0082], ["Ti", 0.9902, 0.9142, 0.9095], ["O", 0.651, 0.6187, 0.318], ["O", 0.4789, 0.5484, 0.689], ["Sc", 0.5702, 0.8427, 0.6049], ["O", 0.8954, 0.6638, 0.3965], ["O", 0.4785, 0.7451, 0.4537], ["Sc", 0.2117, 0.1931, 0.3603], ["O", 0.7705, 0.2976, 0.1022], ["O", 0.2453, 0.6489, 0.7509], ["O", 0.2454, 0.107, 0.5299], ["Ti", 0.478, 0.6376, 0.3259], ["O", 0.8033, 0.3699, 0.3266], ["O", 0.7204, 0.8162, 0.5039], ["Sc", 0.4435, 0.3514, 0.4159], ["O", 0.2553, 0.3407, 0.4997]]}, "structure_after_r2scan": {"lattice_angstrom": [[10.992, -0.124, 0.186], [-0.124, 10.894, -0.095], [0.186, -0.095, 10.779]], "sites_fractional": [["O", 0.1132, 0.5653, 0.0956], ["O", 0.3879, 0.8299, 0.6781], ["Sc", 0.6948, 0.4583, 0.2017], ["O", 0.6475, 0.5073, 0.0315], ["Sc", 0.5811, 0.1602, 0.6089], ["Ti", 0.4165, 0.1467, 0.8961], ["O", 0.086, 0.787, 0.8947], ["O", 0.3856, 0.1925, 0.7382], ["Ti", 0.7627, 0.7469, 0.3519], ["O", 0.6466, 0.0892, 0.1901], ["O", 0.2949, 0.1952, 0.0251], ["Ti", 0.3058, 0.958, 0.587], ["Sc", 0.0039, 0.9913, 0.3168], ["O", 0.0492, 0.317, 0.0731], ["O", 0.3227, 0.4756, 0.0074], ["Sc", 0.1404, 0.426, 0.9575], ["Sc", 0.2176, 0.5029, 0.3789], ["O", 0.9064, 0.1005, 0.1931], ["Sc", 0.3488, 0.6615, 0.5768], ["O", 0.5689, 0.081, 0.8745], ["Sc", 0.7954, 0.6927, 0.7372], ["Ti", 0.2472, 0.2747, 0.6653], ["Sc", 0.0799, 0.5476, 0.6954], ["Sc", 0.9309, 0.1847, 0.0189], ["O", 0.8681, 0.8788, 0.7866], ["Sc", 0.0469, 0.7549, 0.4784], ["O", 0.6846, 0.1232, 0.4404], ["O", 0.4808, 0.6935, 0.1437], ["Ti", 0.8741, 0.2757, 0.7023], ["O", 0.9279, 0.8564, 0.0568], ["O", 0.9767, 0.9224, 0.514], ["Ti", 0.6235, 0.453, 0.6447], ["O", 0.3499, 0.9813, 0.9329], ["Sc", 0.2098, 0.0337, 0.0586], ["O", 0.9507, 0.6519, 0.6252], ["O", 0.4041, 0.1756, 0.3453], ["Sc", 0.7994, 0.9865, 0.523], ["Sc", 0.6543, 0.1746, 0.0227], ["O", 0.4291, 0.9301, 0.2337], ["O", 0.8873, 0.1202, 0.6407], ["O", 0.06, 0.0568, 0.9577], ["Sc", 0.3893, 0.3397, 0.1143], ["Sc", 0.6969, 0.9459, 0.8395], ["O", 0.9545, 0.4045, 0.6226], ["Sc", 0.2879, 0.6477, 0.0957], ["O", 0.0433, 0.4732, 0.3654], ["O", 0.2391, 0.8523, 0.4794], ["Sc", 0.7752, 0.9429, 0.1365], ["O", 0.8719, 0.2948, 0.8716], ["O", 0.5273, 0.3271, 0.5536], ["O", 0.5304, 0.3787, 0.2367], ["O", 0.7399, 0.7657, 0.1799], ["Sc", 0.252, 0.8589, 0.2845], ["Sc", 0.9773, 0.669, 0.0202], ["O", 0.6674, 0.0025, 0.6606], ["O", 0.7094, 0.2895, 0.6767], ["O", 0.6389, 0.7816, 0.7607], ["O", 0.1752, 0.6139, 0.5283], ["O", 0.8678, 0.5352, 0.1126], ["Sc", 0.063, 0.0697, 0.601], ["O", 0.7122, 0.527, 0.533], ["O", 0.3812, 0.7142, 0.9305], ["O", 0.472, 0.0092, 0.5302], ["Sc", 0.8039, 0.4718, 0.9318], ["Sc", 0.2632, 0.8205, 0.8286], ["O", 0.0114, 0.5257, 0.8761], ["O", 0.7201, 0.5133, 0.7738], ["O", 0.1831, 0.0409, 0.2452], ["O", 0.2899, 0.6616, 0.2824], ["O", 0.7972, 0.0548, 0.9699], ["Sc", 0.8874, 0.4937, 0.4746], ["O", 0.4047, 0.535, 0.4286], ["Sc", 0.445, 0.8649, 0.0577], ["Sc", 0.7779, 0.1986, 0.284], ["O", 0.5079, 0.2708, 0.984], ["Sc", 0.6554, 0.6913, 0.0371], ["O", 0.2501, 0.8354, 0.0966], ["Sc", 0.3711, 0.5507, 0.8317], ["O", 0.2351, 0.4119, 0.778], ["O", 0.2726, 0.3569, 0.2676], ["O", 0.8157, 0.668, 0.9234], ["Sc", 0.9823, 0.4369, 0.2007], ["O", 0.074, 0.8213, 0.3066], ["O", 0.0997, 0.2223, 0.7112], ["Sc", 0.5204, 0.0472, 0.3398], ["O", 0.1826, 0.9508, 0.7103], ["O", 0.0408, 0.1418, 0.4234], ["O", 0.8167, 0.9246, 0.329], ["O", 0.6258, 0.8755, 0.0088], ["Ti", 0.9792, 0.9114, 0.9069], ["O", 0.6403, 0.6109, 0.3159], ["O", 0.4772, 0.5507, 0.6797], ["Sc", 0.5645, 0.8508, 0.6079], ["O", 0.8939, 0.6651, 0.3841], ["O", 0.4776, 0.7597, 0.45], ["Sc", 0.2144, 0.1936, 0.3697], ["O", 0.7738, 0.2901, 0.1059], ["O", 0.2441, 0.6464, 0.7476], ["O", 0.2439, 0.1124, 0.5423], ["Ti", 0.4765, 0.6538, 0.3219], ["O", 0.8231, 0.3806, 0.3247], ["O", 0.7193, 0.8101, 0.5104], ["Sc", 0.4392, 0.3508, 0.4007], ["O", 0.2552, 0.347, 0.509]]}, "run_times": ["r²SCAN and HSE06 on the channel in our DFT code, 2 runs (3 to 12 atoms): 17 to 235 s each on 16 vCPUs (AMD EPYC, Intel Xeon).", "melt, quench and vibrations of the glass with PET-MAD, 6 runs (104 atoms): 1,713 to 5,032 s each on 4 vCPUs (AMD EPYC).", "r²SCAN relaxation of the glass in our DFT code, 6 runs (104 atoms): 136 to 363 s each on 16 vCPUs (AMD EPYC).", "levels of the glass in our DFT code, once with HSE06 and twice with dielectric-dependent PBE0, 6 runs (104 atoms): 237 to 515 s each on 16 vCPUs (AMD EPYC, Intel Xeon).", "melt and quench of the film with PET-MAD, 16 runs (155 atoms): 1,728 to 3,609 s each on 4 vCPUs (AMD EPYC).", "relaxation of the sheet on the film with PET-MAD and D3, 16 runs (191 atoms): 370 to 751 s each on 4 vCPUs (AMD EPYC, Intel Xeon).", "r²SCAN+rVV10 relaxation of the stack in our DFT code, 16 runs (191 atoms): 115 to 387 s each on 16 vCPUs (AMD EPYC, Intel Xeon)."]}